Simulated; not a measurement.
{"formula": "CaYGa6", "space_group": "Pmm2", "property": "relaxed structure and formation energy", "method": {"name": "r²SCAN", "program": "dft", "known_error": "On alloys and other crystals with few anions or none in our tests, it missed measured formation enthalpies by 0.05 eV per atom and volumes by 1.5% on average. Its competing phases and elements may have used any of our builds. Put on one zero, their energies agreed within 0.13 meV per atom in nine of ten, but about one magnetic run in fifty ended in another state."}, "notes": ["A learned potential took the relaxation's first steps, and DFT finished it. No distortion of lower symmetry was looked for, except any that an order of spins or orbitals brings, so the crystal may be unstable against one.", "The hull is built from a list of measured and predicted phases of these elements, in the same method. Most of those were relaxed by a learned potential and then loosely by DFT, which in a few left the potential's cell as it was.", "In our tests the cohesive energies of 22 transition metals missed by 0.4 eV per atom on average, and a compound carries its elements' errors in proportion.", "The states at the Fermi level are averaged over about 0.1 eV.", "A label such as Ga1 counts that element's sites, in the structure's order.", "The formation energy is relative to fcc Ca, hcp Y (ferromagnetic in r²SCAN, unlike the real metal; the moments lower that metal by about 40 meV per Y atom) and α-Ga.", "Our list of phases has no other structure of this formula, so none was compared."], "values": {"formation_energy_eV_per_atom": -0.44, "energy_above_hull_meV_per_atom": 114, "cohesive_energy_eV_per_atom": 3.34, "band_gap_eV": 0.0, "states_at_fermi_level_per_eV_per_atom": 0.34, "unenhanced_sommerfeld_coefficient_mJ_per_K2_per_mol_of_atoms": 0.8, "density_g_per_cm3": 5.75, "volume_Å3_per_atom": 19.75, "magnetic_order": "none", "dimensions_of_bonding": 3, "is_polar": true, "nearest_neighbours_Å": {"Ga–Ga": 2.72, "Y–Ga": 3.05, "Ca–Ga": 3.07}, "neighbours": {"Ca": "12 Ga at 3.07 to 3.60 Å", "Y": "12 Ga at 3.05 to 3.57 Å", "Ga1": "6 Ga (4 at 2.72 and 2 at 2.74 Å), 2 Y at 3.08 Å and 2 Ca at 3.11 Å", "Ga2": "6 Ga (2 at 2.73 and 4 at 2.74 Å), 2 Ca at 3.11 Å and 2 Y at 3.13 Å", "Ga3": "7 Ga at 2.74 to 3.09 Å, 2 Y at 3.05 Å and 2 Ca at 3.22 and 3.60 Å", "Ga4": "7 Ga at 2.72 to 2.98 Å, 2 Ca at 3.07 Å and 2 Y at 3.19 and 3.57 Å"}, "shortest_distances_of_other_pairs_Å": {"Ca–Y": 3.9}, "lowest_mixture_of_other_formulas": [{"formula": "CaGa4", "space_group": "I4/mmm", "share_of_atoms": 0.625, "formation_energy_eV_per_atom": -0.422, "structure_is_from": "the Materials Project"}, {"formula": "YGa2", "space_group": "P6/mmm", "share_of_atoms": 0.375, "formation_energy_eV_per_atom": -0.773, "structure_is_from": "the Materials Project"}], "energy_above_that_mixture_meV_per_atom": 114}, "structure": {"cell": {"a": 4.369, "b": 5.955, "c": 6.072}, "sites": [["Ca", "1a", 0, 0, 0], ["Y", "1d", 0.5, 0.5, 0.2069], ["Ga", "1b", 0, 0.5, 0.8502], ["Ga", "1c", 0.5, 0, 0.3652], ["Ga", "2g", 0, 0.2595, 0.4648], ["Ga", "2h", 0.5, 0.2503, 0.7417]], "relaxed_in": "r²SCAN", "before_relaxation": {"source": "a calculated one from the Alexandria database", "space_group": "Pmm2", "cell": {"a": 4.415, "b": 6.008, "c": 6.117}, "sites": [["Ca", "1a", 0, 0, 0], ["Y", "1d", 0.5, 0.5, 0.2118], ["Ga", "1b", 0, 0.5, 0.8599], ["Ga", "1c", 0.5, 0, 0.3541], ["Ga", "2g", 0, 0.2565, 0.4665], ["Ga", "2h", 0.5, 0.2479, 0.7455]]}}, "notes_on_the_results": {"notes": ["No moments survive from a start with parallel spins."]}, "run_times": {"relaxation_and_ground_state": ["The learned potential PET-MAD, first guess at the structure, which DFT may not use (8 atoms): 18 s on 4 vCPUs (Intel Xeon).", "r²SCAN single point, 4 runs (8 atoms): from 8 s (54 k-points, spin-polarised) to 15 s (588 k-points) on 4 vCPUs (AMD EPYC), summing to 46 s.", "r²SCAN relaxation, 2 runs (8 atoms): 14 s (588 k-points, 6 steps) and 21 s (250 k-points, 12 steps) on 16 vCPUs (AMD EPYC).", "r²SCAN single point with band energies (8 atoms, 280 k-points, bands at 230 k-points): 10 s on 16 vCPUs (AMD EPYC).", "Together these used 16 vCPU-minutes."]}}